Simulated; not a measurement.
{"formula": "Na3La2(BO3)3", "space_group": "Amm2", "property": "surface energy and band edges", "of": {"face": "(1 1 1)", "terminations": ["Na, with O at 0.09 Å beneath it as cut", "NaLaO, with O at 0.15 Å beneath it as cut"]}, "method": {"name": "r²SCAN on a slab", "program": "dft"}, "notes": ["The cut breaks 14.8 Na–O (2.35 to 3.00 Å) and 13.0 La–O (2.45 to 2.70 Å) bonds per nm², for the two new faces together.", "The slab's two sides differ, so its energy and stress are their means, and any pair of numbers is in the order of the terminations.", "The slab is bare and stoichiometric. A learned potential (PET-OMat) chose its cut.", "The remaining notes are on the crystal's structure and ground state.", "The gap in r²SCAN is typically 20 to 30% too narrow, by our tests."], "caution": "Some of these results are doubtful; see the notes after them.", "values": {"mean_surface_energy_J_per_m2": null, "ionisation_energy_eV": null, "electron_affinity_eV": null}, "structure": {"cell": {"a": 5.145, "b": 11.321, "c": 7.293}, "sites": [["Na", "2a", 0, 0, 0], ["Na", "2a", 0, 0, 0.4152], ["Na", "2b", 0.5, 0, 0.664], ["La", "4e", 0.5, 0.2128, 0.2892], ["B", "2b", 0.5, 0, 0.0614], ["B", "4d", 0, 0.215, 0.6118], ["O", "2b", 0.5, 0, 0.252], ["O", "4d", 0, 0.1744, 0.1923], ["O", "4e", 0.5, 0.1048, 0.9691], ["O", "8f", 0.233, 0.1586, 0.5774]], "relaxed_in": "r²SCAN", "starting_structure": "a calculated one from the Materials Project", "slab": {"atoms": 85, "thickness_A": 19.7, "surface_cell": {"a": 6.73, "b": 8.47, "gamma": 70.8}}}, "ground_state": {"method": "r²SCAN", "program": "dft", "energy_above_hull_meV_per_atom": 0, "magnetic_order": "none"}, "notes_on_the_results": {"notes": ["As cut, the slab has an electric field inside, from a polar cut or from charge that passes between its sides, and it wasn't relaxed. Another termination of this face needn't have one. Such a field tilts a slab's levels, and makes its energy depend on its thickness. So its figures are unreliable, and none is given as a value."], "on_the_method": {"known_error": "None applies, since it gives no value."}}, "run_times": {"this_property": ["The learned potential PET-OMat, first guess at the structure, which DFT may not use (17 atoms): 13 s on 4 vCPUs (AMD EPYC).", "The learned potential PET-OMat, screening and relaxations of candidate slabs, 5 runs (at most 128 atoms): from 2.4 min (1 face) to 13 min (12 faces) on 16 vCPUs (AMD EPYC), summing to 29 min.", "r²SCAN single point, 15 runs: from 15 s (51 atoms, 12 k-points, cell with vacuum) to 5.4 min (85 atoms, 63 k-points, cell with vacuum) on 16 vCPUs, summing to 30 min.", "r²SCAN single point, 7 runs: from 14 s (17 atoms, 48 k-points) to 30 s (34 atoms, 6 k-points, cell with vacuum) on 4 vCPUs, summing to 2.4 min.", "r²SCAN relaxation in a fixed cell, 2 runs (12 k-points, cell with vacuum): 18 s (34 atoms, 6 steps) and 36 s (51 atoms, 7 steps) on 16 vCPUs (AMD EPYC).", "r²SCAN single point with band energies (51 atoms, 12 k-points, bands at 22 k-points, cell with vacuum): 38 s on 16 vCPUs (AMD EPYC).", "r²SCAN single point with band energies (17 atoms, 36 k-points, bands at 1 k-point): 9 s on 4 vCPUs (AMD EPYC).", "HSE06 single point with band energies (17 atoms, 36 k-points, bands at 1 k-point): 14 s on 16 vCPUs (AMD EPYC).", "HSE06 single point (34 atoms, 6 k-points, cell with vacuum): 38 s on 16 vCPUs (AMD EPYC).", "Together these used 17 vCPU-hours.", "These runs were for 7 cuts of its faces together."]}}